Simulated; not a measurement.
{"material": "amorphous Hf₆₈Nb₁₇Si₁₅ oxide", "nominal_atomic_percent": {"Hf": 22.04, "Nb": 5.51, "O": 67.59, "Si": 4.86}, "how_its_cells_were_made": "The learned potential PET-MAD-S 1.6 cooled 6 melts of about 101 atoms (starting temperature 4100 to 4400 K) at 91 to 96 K/ps, with its pressure corrected to DFT's, to 45% of their starting temperature, and then to 300 K in a few ps. VASP, in r²SCAN+rVV10 without spin, then relaxed each glass's atoms and volume at 0 K. Springs kept the hot anions from pairing. So fast a quench leaves more disorder than a real glass has, and the composition may really crystallise or unmix.", "cell": "Number 4 of 6. One cell's values scatter about the glass's.", "atoms_in_the_cell": {"Hf": 22, "Nb": 6, "O": 69, "Si": 5}, "structure": {"method": "A learned potential's quench, last relaxed in r²SCAN+rVV10 by our DFT code.", "cubic_cell_side_angstrom": 11.116, "positions_angstrom": {"Hf": [[8.6, 3.92, 4.88], [5.66, 9.7, 5.33], [6.93, 2.83, 1.82], [0.74, 6.84, 6.08], [9.77, 0.59, 9.06], [1.37, 3.37, 11.01], [3.96, 5.15, 2.43], [7.8, 8.55, 8.02], [5.8, 10.38, 1.43], [5.69, 6.3, 5.95], [7.98, 0.37, 3.75], [0.53, 5.87, 9.13], [5.77, 5.53, 9.16], [3.23, 1.29, 5.97], [0.83, 7.2, 1.02], [3.31, 1.89, 2.38], [0.97, 9.1, 8.64], [8.8, 3.67, 8.42], [0.26, 1.32, 3.79], [3.04, 4.14, 7.73], [4.67, 2.27, 10.37], [5.32, 3.31, 4.85]], "Nb": [[8.67, 7.71, 4.4], [10.23, 10.02, 5.57], [7.25, 6.28, 1.49], [0.56, 4.56, 3.54], [9.06, 9.25, 10.84], [6.5, 0.7, 7.5]], "O": [[0.45, 10.24, 4.11], [9.68, 0.66, 5.08], [8.79, 9.66, 3.97], [2.38, 5.01, 3.4], [4.43, 9.01, 0.87], [11.05, 7.48, 7.84], [2.98, 9.53, 4.19], [0.71, 5.28, 0.05], [6.93, 4.04, 8.73], [8.74, 2.8, 1.13], [8.32, 7.44, 2.54], [6.74, 4.52, 5.7], [6.02, 10.06, 3.35], [1.51, 2.75, 3.09], [11.11, 5.95, 2.48], [6.32, 9.79, 7.4], [1.48, 8.77, 2.08], [7.43, 4.77, 2.49], [2.21, 7.12, 4.79], [1.47, 3.96, 9.11], [8.85, 5.91, 4.77], [3.51, 3.41, 5.88], [9.76, 0.81, 2.51], [4.84, 5.39, 4.29], [9.52, 2.44, 9.7], [8.26, 10.23, 9.09], [1.37, 1.2, 5.43], [4.58, 0.97, 1.04], [8.62, 7.85, 9.73], [4.23, 10.72, 6.18], [7.01, 0.1, 5.5], [2.94, 1.9, 7.93], [4.24, 4.0, 9.38], [2.63, 1.7, 10.41], [0.53, 1.28, 8.9], [1.81, 5.75, 7.47], [9.32, 3.45, 6.53], [2.39, 10.53, 8.89], [9.34, 0.31, 0.01], [7.36, 9.42, 0.66], [6.84, 7.83, 5.09], [1.26, 7.64, 10.1], [10.21, 8.2, 0.76], [1.88, 8.74, 6.64], [4.56, 5.51, 7.41], [4.7, 6.9, 10.26], [2.99, 6.66, 1.2], [0.13, 2.14, 0.79], [10.72, 9.88, 9.81], [8.84, 8.82, 6.37], [5.56, 2.0, 6.52], [7.23, 5.92, 10.86], [4.96, 3.36, 2.76], [8.18, 1.37, 7.76], [1.98, 0.29, 2.59], [5.37, 6.68, 1.72], [4.43, 8.03, 5.79], [0.29, 5.07, 5.27], [5.63, 1.03, 9.18], [10.24, 3.19, 3.79], [9.86, 5.24, 8.85], [7.1, 0.82, 1.95], [10.77, 10.4, 7.29], [3.07, 3.57, 1.06], [10.56, 8.01, 4.91], [7.29, 2.49, 4.02], [5.95, 3.34, 0.23], [6.68, 6.85, 7.79], [4.15, 1.54, 4.15]], "Si": [[4.29, 7.45, 0.58], [9.74, 1.54, 1.01], [1.76, 9.88, 3.16], [2.9, 8.42, 5.41], [2.08, 0.98, 9.02]]}}, "density": {"method": "The volume that VASP's r²SCAN+rVV10 gave after the learned potential's quench.", "known_error": "It was 4% from the measured density (root mean square) in 45 oxide glasses and dense films.", "g_per_cm3": 6.93}, "thermal_conductivity": {"method": "Calculated by the harmonic theory of Allen and Feldman, in r²SCAN+rVV10 without spin, by our plane-wave PAW DFT code. That relaxed the cell's atoms again at its volume, to 0.003 eV/Å, and found its force constants by perturbation theory, at 500 eV and Γ. They were interpolated to 4×4×4 wavevectors, with the long-ranged forces of the Born charges. A mode's diffusivity sums its couplings to the others by the heat flux, and we gave that sum's delta function a Gaussian's standard deviation of 1.1 meV, which is four spacings of the lower half of the modes. The modes have Bose–Einstein statistics, and the structure is frozen at every temperature. Anharmonicity, the long free paths of sound waves, any electrons' heat and a film's interfaces are left out.", "known_error": "It usually reads low, and it failed its check on films. For about 55 bulk oxide glasses at room temperature, it gave a median 0.8 of the measured value, and 0.65 to 1.1 for eight in ten. About a quarter of those were measured as diffusivities, which we multiplied by our own heat capacities. For 19 oxide and nitride films the median was 0.8 too, but that range was 0.5 to 1.6, and it predicted the changes between one laboratory's films no better than assuming none. In–Zn and In–Ga–Zn oxides read 0.45 to 0.75, and no oxide of Hf or Zr could be checked. Other temperatures are nearly unchecked, and the cold values can be much lower still, as Si₃N₄'s was at 100 K.", "at_300_k_w_per_m_k": 0.693, "along_x_y_and_z_at_300_k_w_per_m_k": [0.678, 0.713, 0.689], "by_temperature_w_per_m_k": {"100 K": 0.366, "150 K": 0.486, "200 K": 0.576, "250 K": 0.643, "300 K": 0.693, "400 K": 0.759, "500 K": 0.797, "600 K": 0.821}}, "dielectric_response": {"method": "Perturbation theory in r²SCAN+rVV10 by our DFT code, on a shifted 2×2×2 mesh, with the ions' part from the harmonic modes at Γ. One soft mode can dominate that part in a cell.", "known_error": "These weren't themselves checked against measurements. In 356 oxide cells both constants were a median 2% above those of a method in VASP, whose static constant erred by about 25% against measured oxides. That one was 1.6 to 1.8 times too high for five of nine films with much La or Zr, and only 0.4 to 0.6 of the four highest measured constants, those of Nb₂O₅, SrTa₂O₆, LaLuO₃ and a bismuth borate.", "electronic_dielectric_constant": 3.89, "static_dielectric_constant": 14.3, "mean_born_charges_e": {"Hf": 4.94, "Nb": 5.53, "O": -2.33, "Si": 3.72}}, "run_times": ["r²SCAN+rVV10 relaxation, perturbation theory with a field and Allen–Feldman sums in our DFT code (102 atoms): 952 s on 16 vCPUs (AMD EPYC)."]}